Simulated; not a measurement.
{"formula": "Ba2Sn", "space_group": "Pnma", "property": "point defect", "of": {"defect": "Cr on Ba's site", "site": ["Ba", "4c", 0.1533, 0.25, 0.5795]}, "method": {"name": "HSE06 supercell at one k-point, with the atoms held where r²SCAN left them after a search in PBEsol, and corrected for its size", "program": "VASP 6.6.1, with our DFT code for the band gap and the permittivities, and pydefect 0.10.1 for the correction", "known_error": "Twelve levels of V to Ni in five semiconductors, none an oxide or halide, lay 0.2 eV too near the valence band on average and up to 0.75."}, "notes": ["VASP then ran HSE06 on six of the defect's structures and on the perfect cell, with the atoms held. Those are the states that were stable in r²SCAN or might become so, with any other spin that lay lowest in PBEsol but that neither of the two could hold, and the hybrid hasn't tested any other charge. The valence-band top is the perfect cell's highest level, moved by r²SCAN's step from its k-point to the true top, and the gap of 0.4 eV is HSE06's by our DFT code. These values leave out spin–orbit coupling, which hardly changes the ground state's gap.", "Where Cr has a partly filled d or f shell, its levels are less sure, since its structures and spins come from semilocal functionals, and a hybrid too can misplace such a shell.", "Only the nearest neighbours are listed, so longer bonds may be left out."], "caution": "Some of these results are doubtful; see the notes after them.", "structure": {"cell": {"a": 8.816, "b": 5.672, "c": 10.656}, "sites": [["Ba", "4c", 0.0202, 0.25, 0.178], ["Ba", "4c", 0.1533, 0.25, 0.5795], ["Sn", "4c", 0.2491, 0.25, 0.8975]], "relaxed_in": "r²SCAN", "starting_structure": "a calculated one from the Materials Project"}, "values": {"host_band_gap_eV": 0.36, "stable_charges": [0, -1], "further_charges_may_be_stable": true, "transition_levels": [{"charges": "0/-1", "above_valence_band_eV": null, "below_conduction_band_eV": null}]}, "ground_state": {"method": "r²SCAN", "program": "our DFT code", "energy_above_hull_meV_per_atom": 0, "magnetic_order": "none"}, "notes_on_the_results": {"notes": ["Charges from +4 to −2 were calculated, in a supercell of 48 atoms whose images lie 13.8 Å apart. There, at one mean-value k-point, away from Γ, VASP relaxed 43 defect structures with PBEsol, and then, with r²SCAN, the best at each charge that the defect held. A relaxation stops, often at its first step in the second functional, once it is predicted to gain under 4 meV more in the first or 8 meV in the second, and that gain is counted. One that runs out of steps may have up to 50 meV left. The size correction (after Kumagai and Oba) uses a static permittivity of 23 to 30 by axis, from our DFT code's perturbation theory with r²SCAN. That functional gives this crystal a direct gap of only 0.25 eV, so the permittivity is a rough one, from a coarse k-mesh that avoids the points of high symmetry. Of two sites it is on the one that is lowest at a charge of +4, by 1.37 eV in PBEsol. Its other charges were started only there, and on another site its levels may differ.", "As the Fermi level rises through the gap, the defect's charge goes from 0 to −1. (0/−1) isn't settled: at a charge of 0, a further hole may well be held like the one before it, but this method can't show by how much. It isn't known whether the defect can turn positive.", "Counting from the valence-band top, the study from r²SCAN's energies, in the same gap, has (0/−1) at 0.09 eV. Not all of that study's levels are settled.", "At a charge of −1, with five unpaired electrons and 95% of the atoms' spin on one Cr, it has 4 Sn at 3.23 to 3.51 Å and 5 Ba at 3.85 to 4.08 Å, where Ba had 4 Sn at 3.49 to 3.57 Å and 5 Ba at 4.13 to 4.24 Å, and lies 0.3 Å off the site.", "In HSE06 some of the charge is in a band at a charge of +4, so that state is left out.", "These further numbers aren't settled. By HSE06's own states, at +4, +2, +1, 0, −1 and −2, (0/−1) lies 0.04 eV inside the valence band. The energy of so spread a hole depends on the cell. At its one k-point, the perfect crystal's highest filled level lies 0.30 eV below the valence-band top, and the hole gains up to 0.06 eV by exchange with itself.", "The remaining notes are on the crystal's structure and ground state.", "In r²SCAN, a gap as narrow as this crystal's is often half the real one, or less."]}, "run_times": {"this_property": ["Our DFT code, r²SCAN single point, 2 runs (12 atoms): 11 s (24 k-points) and 22 s (90 k-points) on 4 vCPUs (AMD EPYC).", "Our DFT code, HSE06 single point with band energies, 2 runs (12 atoms, 45 k-points): 2.4 min (bands at 3 k-points) and 3.1 min (bands at 7 k-points) on 32 vCPUs (AMD EPYC).", "Our DFT code, r²SCAN single point with band energies (12 atoms, 54 k-points, bands at 4 k-points): 16 s on 4 vCPUs (AMD EPYC).", "Our DFT code, r²SCAN DFPT permittivity and Born charges with their ground state (12 atoms, 16 k-points): 3.3 min on 16 vCPUs (AMD EPYC).", "Our DFT code, r²SCAN DFPT Γ-point phonons with their ground state (12 atoms, 16 k-points): 5.2 min on 16 vCPUs (AMD EPYC).", "pydefect, finite-size charge corrections, 48 runs: 1 to 3 s each on 4 vCPUs, summing to 1.7 min.", "Its runs, timed or not, include those on the perfect crystal, and the semilocal search for the defect's structures."]}}